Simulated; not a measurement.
{"film": "amorphous Ga–Zn oxide (Ga:Zn = 1:5)", "defect": "one added H", "method": "Plane-wave PAW DFT in VASP 6.6.1, with the potentials In_d, Ga_d_GW, Zn, O and H, at 450 eV, in a periodic amorphous cell of about 72 metal atoms, made self-consistent at the one k-point (¼, ¼, ¼). Each run begins with a rough one in PBEsol, which in a charged cell gives a BRMIX warning, as it starts from neutral atoms. Every run is a single point at a structure that r²SCAN relaxed in our DFT code, in a cell that a learned potential had quenched. A defect's structure is a minimum from a search about one site. It needn't be the lowest there, nor its charge the stable one. The cell has one defect for about 100 O, and a uniform background cancels any charge. Its O are matched to the perfect film's by the least movement, which also names any vacant site, and a distance from the defect is from the nearest of that site and its H. r²SCAN and LAK are meta-GGAs, and HSE06 is a screened hybrid. A quadrupole coupling, as NMR sees it, is C_Q = eQV_zz/h, where V_zz is the largest principal value in size of the electric field gradient at the nucleus, with the atoms at rest and no spin. η is that tensor's asymmetry, from 0 to 1, and near 1 the sign of C_Q means little. Q is 2.85783 for ²H, −25.58 for ¹⁷O, 772 for ¹¹⁵In, 107 for ⁷¹Ga and 122 for ⁶⁷Zn, in mb (Pyykkö, Mol. Phys. 116, 1328, 2018), the last good to 8%. The cores are frozen, so their polarisation is left out. The atoms described are any H, any hydroxyl's O, the nearest metal to any H on metal and, where electrons are trapped, the nearby metal or pair of metals whose spheres gain most s electrons in r²SCAN. Beside an H, those must also match the metals that hold the electrons in our DFT code. If that leaves no O or no metal, the most changed one is added, which is that within 4 Å whose 1s level the defect moves most, up or down. In, Ga and Zn count as bonded to O within 2.65, 2.35 and 2.5 Å, and to H within 2.45, 2.2 and 2.25, and H to O within 1.3.", "film's_making": "The film is modelled by 7 cubic, periodic and stoichiometric cells of 150 atoms, with no surface and no hydrogen of their own. A learned potential cooled each from a melt, at 30 K/ps from 1,900 to 700 K, at no pressure. Most compositions were cooled more slowly, but those like this one then tend to crystallise. 1 more of this film's cells was dropped for beginning to crystallise. r²SCAN relaxed the cells to zero pressure, though a cube keeps a shear stress of about 1 GPa, and aged them: it put a vacancy (neutral, and +2) or a proton at each O, or a hydride beside each metal atom, relaxed, undid that and relaxed again, and kept any form that was over 0.04 eV lower with no O–O or metal–metal bond. A wider search can still find lower ones. A sputtered or ALD film isn't made so, and its structure may differ.", "known_errors": "Against PySCF's r²SCAN with all electrons in 11 small molecules, the gradients at In, Ga and Zn were on average 10 to 12% too small with the usual potentials, and 2 to 4% with semicore ones, which free the next s and p shells. With either they were about 4% too small at O, and 3% too large at H. In four cells of amorphous InGaZnO₄, semicore potentials raised In's by 10%, Ga's by 9% and Zn's by 4%. No value here is corrected for that. In five defects' cells with the usual potentials, a cutoff of 600 eV or four k-points moved an element's in r²SCAN by under 1% on average. No larger cell was tried, and no second code has repeated a film.", "lab_check": "Against seven measured couplings of Zn, Ga and O in crystalline oxides and hydroxides, r²SCAN's median miss was 20%, which misses our bar of 15%, LAK's 20% and HSE06's 18%. r²SCAN's were 20 to 26% too small at three Ga, 43% at the one Zn, and up to 17% too large at three O. With semicore potentials, which we tried afterwards, its median miss was 18%. We found none at In or H, or in a film.", "series": "Quadrupole couplings: added H atoms in amorphous Ga–Zn oxide (Ga:Zn = 1:5)", "cell": {"name": "cell 7, site 124", "atoms_with_no_defect": "Ga12 Zn60 O78", "side_Å": 12.29, "film's_density_g/cm³": 5.27}, "charge": "+1", "hydrogen_is": "a hydroxyl", "atoms_within_4_Å_of_the_defect_or_described_below,_by_their_numbers_in_this_cell,_xyz_in_Å": "H 150: 0.00 0.00 0.00; O 124: -0.09 -0.83 0.55; O 108: 0.05 1.40 -0.93; Zn 36: -0.54 0.20 2.22; Zn 31: -1.46 0.54 -1.70; Zn 59: 1.88 -1.50 -0.03; Zn 43: -1.85 -1.79 0.11; O 132: 1.68 -0.87 -1.96; O 82: -1.01 2.02 1.61; Zn 65: 1.65 1.17 -2.03; Ga 11: -0.32 2.90 0.12; Zn 40: 0.10 -2.08 -2.31; O 138: -2.97 -0.54 -0.86; O 87: 3.26 -0.50 0.77; O 144: -1.34 -0.84 -3.03; O 89: 1.01 -0.15 3.31; O 116: -1.07 -3.22 -1.05; O 81: 1.61 -3.32 -0.51; Zn 20: 2.75 0.02 2.56; O 80: -2.28 0.06 3.13; O 139: 1.35 3.71 0.17; O 121: -2.71 1.90 -2.22", "nuclei": [{"nucleus": "²H of atom 150", "is": "a hydroxyl's H", "neighbours_(and_how_many_O_each_metal_has)": "nearest O at 1.002 and 1.68 Å; its O has Zn at 2.01 Å (4 O), Zn at 2.05 Å (4 O), Zn at 2.16 Å (4 O)", "C_Q_MHz": {"r²SCAN": 0.187, "LAK": 0.185, "HSE06": 0.187}, "η": {"r²SCAN": 0.01, "LAK": 0.01, "HSE06": 0.01}}, {"nucleus": "¹⁷O of atom 124", "is": "a hydroxyl's O", "neighbours_(and_how_many_O_each_metal_has)": "Zn at 2.01 Å (4 O), Zn at 2.05 Å (4 O), Zn at 2.16 Å (4 O); H at 1.002 Å", "from_the_defect_Å": 1.0, "in_the_perfect_film": "Zn at 1.94 Å (4 O), Zn at 1.95 Å (4 O), Zn at 2.00 Å (4 O), Zn at 2.16 Å (5 O)", "moved_from_there_Å": 0.42, "in_the_perfect_film_in_r²SCAN": {"C_Q_MHz": 2.55, "η": 0.49}, "C_Q_MHz": {"r²SCAN": -3.93, "LAK": -4.31, "HSE06": -3.98}, "η": {"r²SCAN": 0.38, "LAK": 0.34, "HSE06": 0.37}}, {"nucleus": "⁶⁷Zn of atom 31", "is": "the most changed metal within 4 Å", "neighbours": "O at 1.90, 1.92, 1.92 and 2.03 Å; nearest metal Zn at 2.88 Å", "from_the_defect_Å": 2.3, "in_the_perfect_film": "O at 1.94, 2.02, 2.02, 2.16 and 2.16 Å; nearest metal Zn at 2.78 Å", "moved_from_there_Å": 0.44, "in_the_perfect_film_in_r²SCAN": {"C_Q_MHz": 19.8, "η": 0.67}, "C_Q_MHz": {"r²SCAN": 22.5, "LAK": 22.9, "HSE06": 23.1}, "η": {"r²SCAN": 0.51, "LAK": 0.5, "HSE06": 0.54}}], "other_atoms_within_4_Å": {"columns": "the atom (and its neighbours), its distance from the defect in Å, C_Q in MHz in the perfect film in r²SCAN, the same here in r²SCAN, LAK and HSE06, and η here in r²SCAN", "rows": ["O 108 (GaZn2) 1.68 4.38 3.84 3.57 3.99 0.37", "Zn 36 (4 O) 2.29 16.0 -15.6 -15.9 -16.2 0.88", "Zn 59 (4 O) 2.41 -17.7 -29.1 -29.4 -30.6 0.53", "Zn 43 (4 O) 2.57 -11.3 12.9 13.2 13.3 0.40", "O 132 (Zn4) 2.73 2.90 2.21 2.12 -2.26 0.98", "O 82 (GaZn3) 2.77 -3.40 -3.19 -3.02 -3.36 0.23", "Zn 65 (4 O) 2.86 -12.2 -15.1 -15.3 -15.6 0.30", "Ga 11 (4 O) 2.92 11.8 15.4 15.4 15.8 0.16", "Zn 40 (4 O, was 5 O) 3.11 6.2 9.2 9.6 9.4 0.91", "O 138 (Zn4, was Zn5) 3.14 -3.21 -2.78 -2.65 -2.90 0.67", "O 87 (Zn3) 3.39 2.53 2.95 2.71 3.11 0.56", "O 144 (Zn4) 3.42 2.83 1.93 1.85 1.93 0.56", "O 89 (Zn4) 3.47 -2.14 -2.61 -2.49 -2.66 0.12", "O 116 (GaZn3) 3.56 -1.63 -1.61 -1.54 -1.69 0.52", "O 81 (GaZn2, was GaZn3) 3.72 3.51 4.29 4.01 4.45 0.52", "Zn 20 (4 O) 3.75 27.4 -25.9 -26.3 -27.0 0.82", "O 80 (Zn4) 3.87 -2.32 -1.82 -1.77 -1.87 0.75", "O 139 (Ga2Zn) 3.95 6.15 5.97 5.63 6.15 0.61", "O 121 (Zn4) 3.99 1.63 1.70 1.70 1.67 0.89"]}, "run_times": ["r²SCAN ground state, with core levels and field gradients, in VASP, 2 runs (150 to 151 atoms): 331 to 501 s each on 16 vCPUs (Intel Xeon).", "LAK ground state, with core levels and field gradients, in VASP (151 atoms): 667 s on 16 vCPUs (AMD EPYC).", "HSE06 ground state, with core levels and field gradients, in VASP (151 atoms): 3,854 s on 16 vCPUs (Intel Xeon)."]}